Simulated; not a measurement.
{"formula": "MnSiO3", "space_group": "C2/c", "property": "Raman spectrum", "method": {"name": "harmonic modes at Γ, from force constants by displacements in r²SCAN+U, and Raman tensors by perturbation theory in PBEsol, with Placzek's formula for a powder's areas at 532 nm and 300 K, off resonance", "program": "The DFT code, with our own scripts for the modes, their symmetries and their areas", "known_error": "In our tests on 11 magnets with a gap, ten of them with a U, half of 62 measured Raman lines were met within 1.2%, and nine in ten within 3.8%."}, "notes": ["Strongest means of largest area. Widths aren't calculated, and a narrow line may stand taller.", "At third order the DFT code takes a magnet only in a GGA without a U, whose gap is usually far too narrow, and the response may then be several times too large. So the lines' areas, the permittivity and any longitudinal frequency are unsettled, and nothing that rests on them counts as a value.", "Only a few kinds of bond are examined in naming a mode's motion, so it may also stretch others.", "Scattering by magnons is left out.", "Wavevectors q are in the reciprocal axes of the conventional cell.", "The remaining notes are on the crystal's structure and ground state.", "In our tests on oxides of divalent Mn or Ni, the gap in r²SCAN with a U was mostly too narrow, by up to 1.8 eV.", "r²SCAN+U can choose the wrong magnetic order, or give one to a crystal that really has none."], "caution": "Some of these results are doubtful; see the notes after them.", "structure": {"cell": {"a": 9.917, "b": 9.253, "c": 5.362, "beta": 109.28}, "sites": [["Mn", "4e", 0, 0.1018, 0.25], ["Mn", "4e", 0, 0.742, 0.25], ["Si", "8f", 0.2022, 0.4142, 0.2308], ["O", "8f", 0.1245, 0.0892, 0.661], ["O", "8f", 0.1258, 0.2611, 0.1393], ["O", "8f", 0.1477, 0.4832, 0.4637]], "relaxed_in": "r²SCAN+U (U = 1.7 eV on Mn)", "starting_structure": "a calculated one from the Materials Project"}, "values": {"lines_allowed_by_symmetry": 30, "strongest_line_cm-1": null, "strongest_line_percent_of_area": null, "strongest_line_efficiency_1e-9_per_cm_per_sr": null, "total_efficiency_1e-9_per_cm_per_sr": null, "lines": [{"frequency_cm-1": 80, "symmetry": "Ag", "area_percent_of_strongest": null, "kinetic_energy_and_motion": "O 72%"}, {"frequency_cm-1": 103, "symmetry": "Bg", "area_percent_of_strongest": null, "kinetic_energy_and_motion": "Mn 56%, O 24%, Si 20%"}, {"frequency_cm-1": 118, "symmetry": "Bg", "area_percent_of_strongest": null, "kinetic_energy_and_motion": "Mn 59%, O 35%"}, {"frequency_cm-1": 123, "symmetry": "Ag", "area_percent_of_strongest": null, "kinetic_energy_and_motion": "Mn 66%, O 23%"}, {"frequency_cm-1": 128, "symmetry": "Bg", "area_percent_of_strongest": null, "kinetic_energy_and_motion": "Mn 50%, O 45%"}, {"frequency_cm-1": 155, "symmetry": "Ag", "area_percent_of_strongest": null, "kinetic_energy_and_motion": "Mn 63%, O 20%, Si 17%"}, {"frequency_cm-1": 161, "symmetry": "Bg", "area_percent_of_strongest": null, "kinetic_energy_and_motion": "Mn 67%, O 23%"}, {"frequency_cm-1": 208, "symmetry": "Bg", "area_percent_of_strongest": null, "kinetic_energy_and_motion": "Mn 61%, O 28%"}, {"frequency_cm-1": 235, "symmetry": "Ag", "area_percent_of_strongest": null, "kinetic_energy_and_motion": "O 45%, Mn 37%, Si 18%"}, {"frequency_cm-1": 242, "symmetry": "Ag", "area_percent_of_strongest": null, "kinetic_energy_and_motion": "O 60%, Si 29%"}, {"frequency_cm-1": 260, "symmetry": "Bg", "area_percent_of_strongest": null, "kinetic_energy_and_motion": "O 57%, Mn 37%"}, {"frequency_cm-1": 289, "symmetry": "Bg", "area_percent_of_strongest": null, "kinetic_energy_and_motion": "O 71%, Mn 28%"}, {"frequency_cm-1": 292, "symmetry": "Ag", "area_percent_of_strongest": null, "kinetic_energy_and_motion": "O 93%"}, {"frequency_cm-1": 328, "symmetry": "Ag", "area_percent_of_strongest": null, "kinetic_energy_and_motion": "O 87%"}, {"frequency_cm-1": 344, "symmetry": "Bg", "area_percent_of_strongest": null, "kinetic_energy_and_motion": "O 88%"}, {"frequency_cm-1": 373, "symmetry": "Ag", "area_percent_of_strongest": null, "kinetic_energy_and_motion": "O 86%"}, {"frequency_cm-1": 418, "symmetry": "Bg", "area_percent_of_strongest": null, "kinetic_energy_and_motion": "O 61%, Si 26%"}, {"frequency_cm-1": 439, "symmetry": "Bg", "area_percent_of_strongest": null, "kinetic_energy_and_motion": "O 68%, Si 24%"}, {"frequency_cm-1": 490, "symmetry": "Bg", "area_percent_of_strongest": null, "kinetic_energy_and_motion": "O 94%"}, {"frequency_cm-1": 498, "symmetry": "Ag", "area_percent_of_strongest": null, "kinetic_energy_and_motion": "O 71%, Si 28%"}, {"frequency_cm-1": 524, "symmetry": "Ag", "area_percent_of_strongest": null, "kinetic_energy_and_motion": "O 73%, Si 24%"}, {"frequency_cm-1": 532, "symmetry": "Bg", "area_percent_of_strongest": null, "kinetic_energy_and_motion": "O 68%, Si 23%"}, {"frequency_cm-1": 645, "symmetry": "Ag", "area_percent_of_strongest": null, "kinetic_energy_and_motion": "O 67%, Si 31%"}, {"frequency_cm-1": 744, "symmetry": "Bg", "area_percent_of_strongest": null, "kinetic_energy_and_motion": "Si 85%, O 15%; stretches Si–O"}, {"frequency_cm-1": 862, "symmetry": "Bg", "area_percent_of_strongest": null, "kinetic_energy_and_motion": "O 79%, Si 21%; stretches Si–O"}, {"frequency_cm-1": 954, "symmetry": "Ag", "area_percent_of_strongest": null, "kinetic_energy_and_motion": "O 65%, Si 35%; stretches Si–O"}, {"frequency_cm-1": 966, "symmetry": "Ag", "area_percent_of_strongest": null, "kinetic_energy_and_motion": "O 68%, Si 32%; stretches Si–O"}, {"frequency_cm-1": 977, "symmetry": "Bg", "area_percent_of_strongest": null, "kinetic_energy_and_motion": "O 59%, Si 41%; stretches Si–O"}, {"frequency_cm-1": 986, "symmetry": "Ag", "area_percent_of_strongest": null, "kinetic_energy_and_motion": "O 70%, Si 30%; stretches Si–O"}, {"frequency_cm-1": 1034, "symmetry": "Bg", "area_percent_of_strongest": null, "kinetic_energy_and_motion": "O 87%; stretches Si–O"}], "optical_modes_by_where_symmetry_allows_them": {"Raman": "14Ag + 16Bg", "infrared": "13Au + 14Bu"}, "mean_electronic_permittivity_in_PBEsol": null}, "ground_state": {"method": "r²SCAN+U", "program": "dft", "energy_above_hull_meV_per_atom": 5, "magnetic_order": "antiferromagnetic"}, "notes_on_the_results": {"notes": ["By the unsettled areas, the line of largest area, at 986 cm⁻¹ and of symmetry Ag, has an efficiency of 105 × 10⁻⁹ per cm and steradian, and 23% of the area of all the lines. Together, they have 467 × 10⁻⁹ per cm and steradian.", "The line at 80 cm⁻¹ is 73% as strong as the strongest, so the calculation's error could make them change places.", "In the vibration at 986 cm⁻¹, with the largest move of an atom taken as 0.1 Å, the first-order changes of length include −0.11 to +0.15 Å for Si–O (1.61 to 1.65 Å long, and changing most at 1.61) and −0.08 to −0.02 Å for Mn–O (2.05 to 2.29 Å long, and changing most at 2.14).", "For the three strongest lines by the unsettled areas, the sites with at least 15% of the kinetic energy are: O2 (43%), Si (30%) and O3 (16%) in the Ag line at 986 cm⁻¹; O3 (66%) in the Ag line at 80 cm⁻¹; O3 (39%), Si (31%) and O1 (18%) in the Ag line at 645 cm⁻¹. An element's sites are numbered in the structure's order.", "With a least direct gap of only 1.89 eV in PBEsol, the Raman strengths are rough, and in our test a gap of 1.2 eV gave ZnO the wrong strongest line. They grow fast as a gap narrows, so any error in the gap shows in them, and a laser of 2.33 eV that is near the real gap, or above it, gives other strengths, by resonance.", "Its harmonic spectrum, by frozen waves, has a mode of 38i cm⁻¹ at the zone-boundary point q = (1, 0, 0), so the crystal may distort at 0 K, and all of this is for the undistorted structure.", "The remaining notes are on the crystal's structure and ground state.", "The crystal lies 5 meV per atom above another structure of this formula, a measured one (COD 1544673) in space group P-1."]}, "run_times": {"this_property": ["r²SCAN+U finite-difference Γ-point phonons with their ground state (20 atoms, 40 k-points, spin-polarised): 16 min on 16 vCPUs (AMD EPYC).", "PBEsol single point (20 atoms, 40 k-points, spin-polarised): 14 s on 4 vCPUs (AMD EPYC).", "PBEsol single point (20 atoms, 168 k-points, spin-polarised): 18 s on 16 vCPUs (AMD EPYC).", "PBEsol DFPT Raman tensors and χ⁽²⁾ with their ground state (20 atoms, 80 k-points, 96-point k-mesh for the field's response in a reduced basis, spin-polarised): 24 min on 16 vCPUs (AMD EPYC).", "PBEsol single point with band energies, 2 runs (20 atoms, 168 k-points, spin-polarised): 19 s (bands at 106 k-points) and 21 s (bands at 20 k-points) on 16 vCPUs (AMD EPYC).", "Together these used 11 vCPU-hours."]}}